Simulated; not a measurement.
{"formula": "Si3N4", "space_group": "Fd-3m", "property": "relaxed structure and ground state", "method": {"name": "OFR2", "program": "VASP 6.6.1", "in_general": "The crystal is relaxed with density functional theory in VASP, a plane-wave PAW code, using OFR2, a meta-GGA functional that takes the density's Laplacian in place of the orbitals' kinetic energy, with spin. DFT starts from a learned potential's guess (PET-MAD or PET-OMat) where that lies near the starting structure, and from the starting structure too where the guess goes far. A few collinear magnetic orders are tried wherever a moment survives, and the relaxation keeps the starting symmetry unless such an order lowers it. All this is at 0 K, for perfectly ordered crystals, without zero-point energy, spin–orbit coupling, a Hubbard U or long-range dispersion forces. VASP gives the energies, forces and stresses, and our own optimiser moves the atoms and the cell, with the stress corrected for the finite cutoff. In our tests 14 of 17 magnets with up to four atoms gave a result, for 4 to 38 core-hours each, and most larger ones hadn't after three hours on 16 CPUs. Its stress missed its energy's slope by enough to move the volumes of elemental H, Mn and Fe by 4 to 5%, and its forces on Zr were noisy by up to 0.08 eV/Å. Two elements that it doesn't take here converged in it to energies that seem too low by over 0.1 eV per atom, and a compound could do the same.", "caveats": ["In our tests this functional took one or more elements, which it isn't run on, to energies that seem too low by over 0.1 eV per atom. A compound could do the same."]}, "values": {"volume_Å3_per_atom": 8.35, "density_g_per_cm3": 3.99, "formation_energy_eV_per_atom": -1.032, "band_gap_eV": 3.44, "least_direct_gap_eV": 3.47, "magnetic_order": "none"}, "structure": {"origin_choice": 2, "cell": {"a": 7.762}, "sites": [["Si", "8a", 0.125, 0.125, 0.125], ["Si", "16d", 0.5, 0.5, 0.5], ["N", "32e", 0.2575, 0.2575, 0.2575]], "relaxed_in": "OFR2", "starting_structure": "a calculated one from the Open Quantum Materials Database", "before_relaxation": {"space_group": "Fd-3m", "origin_choice": 2, "cell": {"a": 7.747}, "sites": [["Si", "8a", 0.125, 0.125, 0.125], ["Si", "16d", 0.5, 0.5, 0.5], ["N", "32e", 0.2574, 0.2574, 0.2574]]}}, "notes_on_the_results": {"notes": ["Relaxed Si₃N₄: space group Fd-3m, 14 atoms in the primitive cell, 8.35 Å³ per atom, 3.99 g/cm³", "Neighbours: Si1 has 4 N at 1.78 Å [SiN₄ tetrahedron]. Si2 has 6 N at 1.88 Å [SiN₆ octahedron, angles 86 to 94°]. N has 4 Si (1 at 1.78 and 3 at 1.88 Å). The shortest Si–Si distance is 2.74 Å.", "Formation energy: −1.032 eV per atom, from Si (space group Fd-3m) and N₂ molecules.", "Magnetism: no moments survive from a start with parallel spins.", "Band gap (OFR2): 3.44 eV, indirect, from a point near k = (0.33, 0.33, 0) to Γ. The least direct gap is 3.47 eV, at Γ. Here k is in the reciprocal axes of the conventional cell."]}, "run_times": {"this_calculation": ["VASP, OFR2 single point, 2 runs (14 atoms): 79 s (6×6×6 k-mesh) and 86 s (4×4×4 k-mesh, spin-polarised, light settings) on 4 vCPUs (AMD EPYC).", "The learned potential PET-OMat, finite-difference Hessian to precondition DFT's relaxation (14 atoms): 11 s on 4 vCPUs (AMD EPYC).", "VASP, OFR2 relaxation (14 atoms, 4×4×4 k-mesh, 3 steps): 2.6 min on 4 vCPUs (AMD EPYC).", "VASP, OFR2 single point with band energies (14 atoms, 5×5×5 k-mesh, bands at 44 k-points): 95 s on 4 vCPUs (Intel Xeon).", "Together these used 29 vCPU-minutes."]}}